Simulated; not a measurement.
{"formula": "Y2NiIr4Ga3", "space_group": "P-4m2", "property": "plasma frequency and Fermi velocity", "method": {"name": "r²SCAN", "program": "The DFT code and BoltzTraP2 26.3.1", "known_error": "In our tests on 28 metals, its plasma frequencies missed the measured ones by 13% in the median and were mostly too high, most of all in the magnets Fe and FeSn, at 1.7 and 2.6 times the measured."}, "notes": ["BoltzTraP2 interpolated the bands from 288 irreducible k-points. The sums over the Fermi surface are at 300 K, without spin–orbit coupling. The plasma frequency is Drude's, unscreened. All electrons are taken to have one mean free path λ, which isn't calculated. Correlations that make electrons heavier are left out.", "These are the figures of the magnetic order that is given, and can change much with that order.", "The remaining notes are on the crystal's structure and ground state.", "r²SCAN can give a metal moments that are too large, or that the real one lacks, and can choose the wrong order."], "caution": "The crystal's structure or ground state is in some doubt; see the notes after the results.", "structure": {"cell": {"a": 4.078, "c": 10.462}, "sites": [["Y", "2g", 0, 0.5, 0.2501], ["Ni", "1a", 0, 0, 0], ["Ir", "1c", 0.5, 0.5, 0.5], ["Ir", "1d", 0, 0, 0.5], ["Ir", "2g", 0, 0.5, 0.8656], ["Ga", "1b", 0.5, 0.5, 0], ["Ga", "2g", 0, 0.5, 0.6338]], "relaxed_in": "r²SCAN", "starting_structure": "a calculated one from the Alexandria database"}, "values": {"plasma_frequency_eV": 3.33, "rms_fermi_velocity_1e5_m_per_s": 3.76, "resistivity_times_mean_free_path_1e-16_ohm_m2": 18.1, "lowest_plasma_frequency_eV": 2.02, "highest_plasma_frequency_eV": 3.83, "resistivity_times_mean_free_path_along_best_axis_1e-16_ohm_m2": 14.2, "resistivity_times_mean_free_path_along_worst_axis_1e-16_ohm_m2": 39.8, "spin_polarisation_of_current_percent": 13}, "ground_state": {"method": "r²SCAN", "program": "dft", "energy_above_hull_meV_per_atom": 80, "magnetic_order": "ferromagnetic", "kind_of_order_is_decided_in_this_method": false}, "notes_on_the_results": {"notes": ["The plasma frequency is 3.83 eV in the ab plane and 2.02 along c, with a root mean square of 3.33.", "The resistivity times λ is 14.2 × 10⁻¹⁶ Ω m² in the ab plane and 39.8 along c, with a harmonic mean of 18.1.", "The mean plasma frequency is 2.50 eV for the majority spin and 2.20 eV for the minority spin, which add in squares. In these sums the two spins have 0.19 and 0.33 states per eV and atom, with root-mean-square velocities of 4.66 and 3.13 × 10⁵ m/s. With one relaxation time, the current's spin polarisation is 13%, in favour of the majority spin.", "The remaining notes are on the crystal's structure and ground state.", "The magnetic order is undecided, since the lowest states are too close to rank with confidence."]}, "run_times": {"this_property": ["r²SCAN single point with band energies, 5 runs (10 atoms, 864 k-points, spin-polarised): from 35 s (bands at 126 k-points) to 1.9 min (bands at 288 k-points) on 16 vCPUs, summing to 6.3 min.", "BoltzTraP2, band interpolation and Boltzmann transport, 3 runs (10 atoms): from 5 s (19 bands, 50 irreducible k-points) to 9 s (20 bands, 288 irreducible k-points) on 4 vCPUs (AMD EPYC), summing to 19 s.", "Together these used 1.7 vCPU-hours."]}}